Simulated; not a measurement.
{"formula": "AgCu4F7", "space_group": "Imm2", "property": "band gap", "method": {"name": "HSE06, without phonons or spin–orbit coupling", "program": "dft", "known_error": "In our tests on 44 magnetic insulators of 3d metals, HSE06 missed the measured gap, mostly an edge of absorption, by 0.7 eV on average, and was usually too wide."}, "notes": ["Whether the gap is direct is judged in the zone of the magnetic cell, which is twice as large as the crystal's primitive cell and folds its bands.", "The remaining notes are on the crystal's structure and ground state.", "r²SCAN can choose the wrong magnetic order, or give one to a crystal that really has none."], "caution": "The crystal's structure or ground state is in some doubt; see the notes after the results.", "values": {"band_gap_eV": 1.5, "gap_type": "indirect", "least_direct_gap_eV": 1.59, "sizes_of_the_largest_moments_within_atomic_spheres_μB": {"Cu": 0.79}}, "structure": {"cell": {"a": 3.83, "b": 16.281, "c": 4.805}, "sites": [["Ag", "2a", 0, 0, 0], ["Cu", "4d", 0, 0.2419, 0.4811], ["Cu", "4d", 0, 0.4244, 0.1596], ["F", "2b", 0, 0.5, 0.8542], ["F", "4d", 0, 0.1274, 0.4996], ["F", "4d", 0, 0.2575, -0.0161], ["F", "4d", 0, 0.3579, 0.4765]], "relaxed_in": "r²SCAN", "starting_structure": "a calculated one from the Alexandria database"}, "ground_state": {"method": "r²SCAN", "program": "dft", "energy_above_hull_meV_per_atom": 120, "band_gap_eV": 0.37, "magnetic_order": "antiferromagnetic"}, "notes_on_the_results": {"notes": ["The remaining notes are on the crystal's structure and ground state.", "Against the structure on which the magnetic orders were first compared, the lowest one's relaxation strains the crystal by up to 1.5% and shifts atoms by up to 0.07 Å."]}, "run_times": {"this_property": ["HSE06 single point with band energies (24 atoms, 36 k-points, bands at 6 k-points, spin-polarised): 3.0 min on 16 vCPUs (AMD EPYC)."]}}